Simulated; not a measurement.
{"formula": "Tl2TcBr5Cl", "space_group": "I4mm", "property": "relaxed structure and formation energy", "method": {"name": "r²SCAN+rVV10", "program": "our DFT code"}, "notes": ["A learned potential took the relaxation's first steps, and DFT finished it. No distortion of lower symmetry was looked for, except any that an order of spins or orbitals brings, so the crystal may be unstable against one.", "The values with spin–orbit coupling rest on a further run, with no atom moved and the spins started along c. All the others leave it out. In our tests on six compounds, our DFT code and VASP differed by 0.01 eV per atom on average in the coupling's effect on the formation energy.", "The hull is built from a list of measured and predicted phases of these elements, in the same method. Most of those were relaxed by a learned potential and then loosely by DFT, which in a few left the potential's cell as it was.", "In our tests the cohesive energies of 22 transition metals missed by 0.4 eV per atom on average, and a compound carries its elements' errors in proportion.", "Without spin–orbit coupling, which lowers free atoms of Tl, Pb, Bi and Po, the cohesive energy is too high.", "The density takes Tc's mass number as 98.", "A label such as Br1 counts that element's sites, in the structure's order.", "The formation energy is relative to hcp Tl, hcp Tc, solid Br₂ and Cl₂ molecules.", "Our list of phases has no other structure of this formula, so none was compared.", "Technetium has no stable isotope, so this crystal is radioactive.", "Its gap is called direct or indirect in the zone of the magnetic cell, which is twice as large as the crystal's primitive cell and folds its bands.", "Without a U, the gap in r²SCAN+rVV10 of a compound with moments on an open d shell can be several times too narrow.", "r²SCAN+rVV10 can choose the wrong magnetic order, or give one to a crystal that really has none."], "values": {"formation_energy_eV_per_atom": -0.883, "energy_above_hull_meV_per_atom": 2, "cohesive_energy_eV_per_atom": 3.11, "band_gap_eV": 1.62, "gap_is_direct": false, "least_direct_gap_eV": 1.69, "density_g_per_cm3": 5.98, "volume_Å3_per_atom": 29.05, "magnetic_order": "antiferromagnetic", "kind_of_order_is_decided_in_this_method": true, "net_moment_μB_per_formula_unit": 0.0, "formation_energy_with_spin_orbit_eV_per_atom": -0.839, "band_gap_with_spin_orbit_eV": 1.56, "dimensions_of_bonding": 3, "is_polar": true, "nearest_neighbours_Å": {"Tc–Cl": 2.35, "Tc–Br": 2.49, "Tl–Br": 3.57}, "neighbours": {"Tl": "10 Br (4 at 3.57, 4 at 3.58 and 2 at 3.62 Å)", "Tc": "1 Cl at 2.35 Å and 5 Br (1 at 2.49 and 4 at 2.51 Å) [TcClBr₅ octahedron]", "Br1": "1 Tc at 2.49 Å and 4 Tl at 3.62 Å", "Br2": "1 Tc at 2.51 Å and 4 Tl (2 at 3.57 and 2 at 3.58 Å)", "Cl": "1 Tc at 2.35 Å"}, "shortest_distances_of_other_pairs_Å": {"Tl–Cl": 3.62}, "lowest_mixture_of_other_formulas": [{"formula": "Tl2TcBr6", "space_group": "Fm-3m", "share_of_atoms": 0.833, "formation_energy_eV_per_atom": -0.815, "structure_is_from": "OQMD"}, {"formula": "Tl2TcCl6", "space_group": "Fm-3m", "share_of_atoms": 0.167, "formation_energy_eV_per_atom": -1.236, "structure_is_from": "Alexandria"}], "energy_above_that_mixture_meV_per_atom": 2}, "structure": {"cell": {"a": 7.239, "c": 9.978}, "sites": [["Tl", "4b", 0, 0.5, 0], ["Tc", "2a", 0, 0, 0.2525], ["Br", "2a", 0, 0, 0.0025], ["Br", "8c", 0.2451, 0.2451, 0.2505], ["Cl", "2a", 0, 0, 0.4886]], "relaxed_in": "r²SCAN+rVV10", "before_relaxation": {"source": "a calculated one from the Alexandria database", "space_group": "I4mm", "cell": {"a": 7.453, "c": 10.277}, "sites": [["Tl", "4b", 0, 0.5, 0], ["Tc", "2a", 0, 0, 0.2472], ["Br", "2a", 0, 0, 0.002], ["Br", "8c", 0.2403, 0.2403, 0.2455], ["Cl", "2a", 0, 0, 0.4773]]}}, "notes_on_the_results": {"notes": ["Through its 10 Br, Tl shares faces with 6 Tl and 2 Tc, edges with 2 Tc, and corners with 10 Tl. Through its 5 Br and 1 Cl, Tc shares faces with 4 Tl, and edges with 4 Tl."], "on_the_method": {"known_error": "On compounds with a large volume per atom in our tests, it missed measured formation enthalpies by 0.06 eV per atom and volumes by 1.7% on average. Its competing phases and elements may have used any of our builds. Put on one zero, their energies agreed within 0.13 meV per atom in nine of ten, but about one magnetic run in fifty ended in another state."}}, "run_times": {"relaxation_and_ground_state": ["The learned potential PET-MAD, first guess at the structure, which DFT may not use (9 atoms): 9 s on 4 vCPUs (Intel Xeon).", "Our DFT code, r²SCAN+rVV10 single point, 6 runs: from 13 s (9 atoms, 75 k-points, light settings) to 29 s (18 atoms, 32 k-points, spin-polarised, light settings) on 4 vCPUs (Intel Xeon), summing to 2.1 min.", "Our DFT code, r²SCAN+rVV10 single point, 2 runs (18 atoms, 32 k-points, spin-polarised, light settings): 7 to 9 s each on 16 vCPUs (Intel Xeon).", "Our DFT code, r²SCAN+rVV10 relaxation, 3 runs (spin-polarised): from 6 s (9 atoms, 144 k-points, 2 steps) to 19 s (9 atoms, 75 k-points, 6 steps) on 16 vCPUs, summing to 38 s.", "Our DFT code, r²SCAN+rVV10 single point with band energies, 3 runs (18 atoms, spin-polarised): from 7 s (18 k-points, bands at 11 k-points) to 24 s (72 k-points, bands at 29 k-points) on 16 vCPUs (AMD EPYC), summing to 41 s.", "Our DFT code, r²SCAN+rVV10+SOC single point with band energies (18 atoms, 18 k-points, bands at 11 k-points): 22 s on 16 vCPUs (Intel Xeon).", "Together these used 40 vCPU-minutes."]}}